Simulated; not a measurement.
{"formula": "MnP4", "space_group": "Cc", "property": "point defect", "of": {"defect": "O on P's site", "site": ["P", "4a", 0.1951, 0.2467, 0.4405]}, "method": {"name": "DD-RSH-CAM supercell at one k-point, with the atoms held where r²SCAN left them after a search in PBEsol, and corrected for its size", "program": "VASP 6.6.1, with our DFT code for the band gap and the permittivities, and pydefect 0.10.1 for the correction", "known_error": "Seventeen donors' levels were 0.19 eV from measured ones on average, but the six deeper than 0.1 eV were 0.4 off and the worst 1.7."}, "notes": ["VASP then ran DD-RSH-CAM on three of the defect's structures and on the perfect cell, with the atoms held. Those are the states that were stable in r²SCAN or might become so, and the hybrid hasn't tested any other charge. The valence-band top is the perfect cell's highest level, moved by r²SCAN's step from its k-point to the true top, and the gap of 2.0 eV is DD-RSH-CAM's by our DFT code. DD-RSH-CAM's share of exact exchange falls from 100% at short range to 6% at long range, which is the inverse of the crystal's electronic permittivity, and is half way between at 0.3 Å. Where a band edge is made of d levels whose shell isn't full, DD-RSH-CAM's gap can be far too wide: by 1 to 3 eV in the monoxides from MnO to NiO (Liu et al., 2020, J. Phys.: Condens. Matter 32, 015502). In our tests it is 0.7 eV too wide in TiO₂, whose shell is empty, and in LiCoO₂, whose cobalt has no moment, it is 6.5 eV where HSE06 gives 4.2."], "caution": "Some of these results are doubtful; see the notes after them.", "values": {"stable_charges": null, "transition_levels": null}, "structure": {"cell": {"a": 5.096, "b": 10.503, "c": 10.859, "beta": 93.82}, "sites": [["Mn", "4a", 0, 0.1, 0], ["Mn", "4a", 0.2184, 0.2278, 0.2217], ["P", "4a", 0.0186, 0.1156, 0.7875], ["P", "4a", 0.0303, 0.4183, 0.7624], ["P", "4a", 0.1873, 0.4498, 0.9573], ["P", "4a", 0.1951, 0.2467, 0.4405], ["P", "4a", 0.2885, 0.0555, 0.5215], ["P", "4a", 0.3033, 0.2533, 0.021], ["P", "4a", 0.4135, 0.1199, 0.7113], ["P", "4a", 0.425, 0.4276, 0.6966]], "relaxed_in": "r²SCAN", "starting_structure": "a calculated one from the Materials Project"}, "ground_state": {"method": "r²SCAN", "program": "our DFT code", "energy_above_hull_meV_per_atom": 0, "magnetic_order": "none"}, "notes_on_the_results": {"notes": ["Charges from +1 to −1 were calculated, in a supercell of 80 atoms whose images lie 10.2 Å apart. There, at one mean-value k-point, away from Γ, VASP relaxed 13 defect structures with PBEsol, and then, with r²SCAN, the best at each charge that the defect held. A relaxation stops, often at its first step in the second functional, once it is predicted to gain under 4 meV more in the first or 8 meV in the second, and that gain is counted. One that runs out of steps may have up to 50 meV left. The size correction (after Kumagai and Oba) uses a static permittivity of 20 to 23 by axis. Of three sites it is on the one that is lowest at a charge of +1, by 0.01 and 0.13 eV in PBEsol. Its other charges were started only there, and on another site its levels may differ. Of the eight sites that P has, only three were calculated.", "Its levels in DD-RSH-CAM aren't settled, since not every run finished soundly.", "Counting from the valence-band top, the study from r²SCAN's energies, in HSE06's gap of 1.7 eV, has (+1/0) at 0.59 eV; (0/−1) at 1.31 eV. That puts (+1/0) 1.13 eV and (0/−1) 0.41 eV below HSE06's conduction-band bottom.", "These further numbers aren't settled. By DD-RSH-CAM's own states, at +1 and −1, (+1/−1) lies 0.93 eV below the conduction-band bottom.", "Another form of this crystal is 1 meV per atom lower, so this one may be unstable to a distortion that this supercell can't hold.", "The remaining notes are on the crystal's structure and ground state.", "At its size, the gap in r²SCAN is typically 20 to 40% too narrow, by our tests, and can be under half the real one."]}, "run_times": {"this_property": ["Our DFT code, r²SCAN DFPT permittivity and Born charges with their ground state (20 atoms, 144 k-points, further k-points of its own for the field's response): 64 s on 16 vCPUs (AMD EPYC).", "Our DFT code, RPA@r²SCAN dielectric matrix at one q-point with its ground state (20 atoms, 3 k-points, 1,210 empty bands, 150 eV screening cutoff): 39 s on 16 vCPUs (AMD EPYC).", "Our DFT code, DD-RSH-CAM single point (20 atoms, 75 k-points): 7.3 min on 16 vCPUs (AMD EPYC).", "Our DFT code, DD-RSH-CAM's screened stand-in single point with band energies (20 atoms, 75 k-points, bands at 4 k-points): 8.7 min on 16 vCPUs (AMD EPYC).", "Our DFT code, r²SCAN single point (20 atoms, 40 k-points): 15 s on 4 vCPUs (Intel Xeon 6975P-C).", "Our DFT code, HSE06 single point with band energies (20 atoms, 75 k-points, bands at 4 k-points): 14 min on 16 vCPUs (Intel Xeon).", "Our DFT code, r²SCAN single point with band energies (20 atoms, 75 k-points, bands at 4 k-points): 18 s on 4 vCPUs (Intel Xeon 6975P-C).", "Our DFT code, r²SCAN DFPT Γ-point phonons, permittivity and Born charges with their ground state (20 atoms, 144 k-points, further k-points of its own for the field's response): 8 s on one H100 GPU.", "pydefect, finite-size charge corrections, 15 runs: 2 to 4 s each on 4 vCPUs (AMD EPYC), summing to 43 s.", "Its runs, timed or not, include those on the perfect crystal, and the semilocal search for the defect's structures."]}}